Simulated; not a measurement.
{"formula": "Pd5Pt5In2", "space_group": "C2/m", "property": "electric field gradients and quadrupole couplings", "method": {"name": "r²SCAN", "program": "our DFT code", "known_error": "These runs use's own PAW data, which differ from the ground state's."}, "notes": ["The gradients are for atoms at rest. Vzz is the tensor's principal value of largest size. A coupling is the size of eQVzz/h, for the isotope's tabulated quadrupole moment Q (Stone, IAEA, INDC(NDS)-0833, 2021). A site's number counts its element's sites in the structure's order.", "Spin–orbit coupling is left out, which can move the gradients at and beside Pt and In. In our tests it moved some heavy elements' by next to nothing, and Bi's in Bi₂Se₃ by over half."], "caution": "Some of these results are doubtful; see the notes after them.", "values": {"sites": {"Pd1": {"Vzz_1e21_V_per_m2": -5.33, "asymmetry": 0.28, "isotope": "105Pd", "quadrupole_coupling_size_MHz": 85.0, "highest_NQR_line_MHz": 25.1}, "Pd2": {"Vzz_1e21_V_per_m2": 1.73, "asymmetry": 0.41, "isotope": "105Pd", "quadrupole_coupling_size_MHz": 27.7, "highest_NQR_line_MHz": 8.05}, "Pd3": {"Vzz_1e21_V_per_m2": -1.86, "asymmetry": 0.66, "isotope": "105Pd", "quadrupole_coupling_size_MHz": 29.7, "highest_NQR_line_MHz": 8.3}, "Pt1": {"Vzz_1e21_V_per_m2": 3.38, "asymmetry": 0.55, "Vzz_axis": "towards a neighbouring In"}, "Pt2": {"Vzz_1e21_V_per_m2": -4.74, "asymmetry": 0.16, "Vzz_axis": "at 37° to its shortest bond (to Pt)"}, "Pt3": {"Vzz_1e21_V_per_m2": 2.98, "asymmetry": 0.99}, "In": {"Vzz_1e21_V_per_m2": -1.88, "asymmetry": 0.01, "isotope": "115In", "quadrupole_coupling_size_MHz": 35.1, "highest_NQR_line_MHz": 5.85}}}, "structure": {"cell": {"a": 12.012, "b": 3.968, "c": 8.904, "beta": 117.27}, "sites": [["Pd", "2a", 0, 0, 0], ["Pd", "4i", 0.0842, 0, 0.749], ["Pd", "4i", 0.1663, 0, 0.5012], ["Pt", "2d", 0, 0.5, 0.5], ["Pt", "4i", 0.2511, 0, 0.2491], ["Pt", "4i", 0.3316, 0, 0.0005], ["In", "4i", 0.4162, 0, 0.7493]], "relaxed_in": "r²SCAN", "starting_structure": "a calculated one from the Alexandria database"}, "ground_state": {"method": "r²SCAN", "program": "our DFT code", "energy_above_hull_meV_per_atom": 21, "magnetic_order": "none"}, "notes_on_the_results": {"notes": ["At Pt1, a coarser mesh of k-points changes the gradient by 11%.", "At Pt3, a coarser mesh of k-points changes the gradient by 11%.", "By Löwdin's projections in our DFT code, Pt1's d orbitals hold 9.06 electrons, and dxy + dx²−y² − (dxz + dyz)/2 − dz² is −0.06, with z along the axis of Vzz; Pt2's d orbitals hold 9.04 electrons, and dxy + dx²−y² − (dxz + dyz)/2 − dz² is +0.01, with z along the axis of Vzz; Pt3's d orbitals hold 9.03 electrons, and dxy + dx²−y² − (dxz + dyz)/2 − dz² is −0.01, with z along the axis of Vzz. These counts move charge from anions to cations, so they compare only between sites with like neighbours, and to about 0.03 electron. A positive imbalance makes Vzz more positive, but uneven p orbitals, which aren't counted, often outweigh it.", "The gradient at Pd1, Pd2, Pd3, Pt1, Pt2 and Pt3 is what is left of large parts that cancel. In our repeats of gradients over 0.3 × 10²¹ V/m² that passed our other checks, our DFT code's and VASP's sizes differed by over a quarter at 3 of 36 sites of Pd.", "At Pd1, Pd2, Pd3 and In, a coarser mesh of k-points may change the gradient by up to a quarter, or by 0.04 × 10²¹ V/m² where it is small.", "We haven't compared a gradient at Pt1, Pt2 and Pt3 with measurement, so the known error doesn't cover it.", "Where the asymmetry is near 1, Vzz's sign and axis say little."]}, "run_times": {"this_property": ["Our DFT code, r²SCAN single point with electric field gradients (12 atoms, 1,080 k-points): 60 s on 16 vCPUs (Intel Xeon).", "Our DFT code, r²SCAN single point with electric field gradients on a coarser k-mesh as a check (12 atoms, 525 k-points): 74 s on 4 vCPUs (Intel Xeon).", "Our DFT code, r²SCAN single point (12 atoms, 525 k-points): 29 s on 16 vCPUs (AMD EPYC).", "Together these used 29 vCPU-minutes."]}}